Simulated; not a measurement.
{"formula": "YRuSi", "space_group": "Pnma", "property": "surface energy and work function", "of": {"face": "(0 0 1)", "termination": "Y, with Si at 0.58 Å beneath it as cut"}, "method": {"name": "r²SCAN on a slab", "program": "dft", "known_error": "In our r²SCAN tests, work functions were 0.2 eV too low on average and up to 0.7 (37 faces of 16 crystals), and five elements' mean surface energies within 21% of measurement; compounds' are untested."}, "notes": ["The surface stress is rough: in our test on one face of a metal, it went from 0.8 to 1.9 N/m with the mesh and the thickness.", "The cut breaks 19.8 Y–Ru (2.93 to 2.94 Å), 19.8 Y–Si (2.99 to 3.22 Å), 6.6 Ru–Si (2.56 Å) and 6.6 Y–Y (3.61 Å) bonds per nm², for the two new faces together.", "The slab is bare and stoichiometric. A learned potential (PET-OMat) chose its cut and starting positions, from which r²SCAN relaxed it. A reconstruction may have been missed, and no other thickness was tried.", "The remaining notes are on the crystal's structure and ground state.", "A real form can lie above another if it is made at high pressure or temperature. DFT can also misrank two forms, as r²SCAN puts rutile above anatase, and hcp Co above bcc."], "caution": "The crystal's structure or ground state is in some doubt; see the notes after the results.", "values": {"surface_energy_J_per_m2": 1.67, "work_function_eV": 2.67, "tensile_surface_stress_averaged_over_directions_N_per_m": 2.8, "outer_atoms_move_out_from_slab_middle_A": {"Y": -0.03}}, "structure": {"cell": {"a": 6.997, "b": 4.322, "c": 7.084}, "sites": [["Y", "4c", 0.0138, 0.25, 0.1871], ["Ru", "4c", 0.3477, 0.25, 0.9329], ["Si", "4c", 0.1942, 0.25, 0.6054]], "relaxed_in": "r²SCAN", "starting_structure": "a calculated one from the Materials Project", "slab": {"atoms": 24, "thickness_A": 14.2, "surface_cell": {"a": 4.32, "b": 7.0, "gamma": 90.0}}}, "ground_state": {"method": "r²SCAN", "program": "dft", "energy_above_hull_meV_per_atom": 20, "magnetic_order": "none"}, "notes_on_the_results": {"notes": ["The remaining notes are on the crystal's structure and ground state.", "The crystal lies 20 meV per atom above another structure of this formula, one built by analogy with a form of GdRuSi, in space group P4/nmm."]}, "run_times": {"this_property": ["The learned potential PET-OMat, first guess at the structure, which DFT may not use (12 atoms): 10 s on 4 vCPUs (Intel Xeon).", "The learned potential PET-OMat, screening and relaxations of candidate slabs, 3 runs (at most 112 atoms): from 42 s (1 face) to 3.0 min (14 faces) on 16 vCPUs (AMD EPYC), summing to 4.4 min.", "r²SCAN relaxation in a fixed cell, 4 runs (cell with vacuum): from 35 s (24 atoms, 54 k-points, 7 steps) to 61 s (36 atoms, 36 k-points, 6 steps) on 16 vCPUs (AMD EPYC), summing to 3.5 min.", "r²SCAN single point, 7 runs: from 18 s (12 atoms, 1,040 k-points) to 46 s (24 atoms, 104 k-points, cell with vacuum) on 16 vCPUs (AMD EPYC), summing to 3.9 min.", "Together these used 3.2 vCPU-hours.", "These runs were for 4 cuts of its faces together."]}}